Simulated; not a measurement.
{"series": "Knocking Si, kicked without its ligands, off bare Si(100), with buckled dimers (p(2×2)), along the normal, after a modification (added Cl)", "what_changes": "the coverage, and with it the site", "about": "These values are gathered from the members' own records, and the series may have further members that aren't given here. A pair of members is compared in the methods that have both. The methods disagree on it if two put it in opposite orders, each by more than any stated margin, and it's otherwise too close to tell if one is within that margin. Signs are counted likewise. A percentage is null where the mean size is within the margin. Agreement between methods doesn't show that they're right.", "quantities": [{"quantity": "the least kick that takes it off, in eV", "methods_and_checks": ["Molecular dynamics in r²SCAN in VASP, on few k-points, with each threshold found to within 3%. Where surfaces are compared, each has one site, chosen for its few bonds to the host, and beside a foreign atom if any is. It needn't be the easiest site. A group's atoms all get the same velocity, and the threshold for a recoil of just one of them could be quite different. A sample was searched again in other functionals. Three thresholds in r²SCAN were checked against electron-beam damage. A threshold's largest part is the energy to free an atom, which was checked by 24 elements' cohesive energies, without zero-point or spin–orbit terms. In r²SCAN those are a mean of 0.36 eV (6%) off, and the differences between elements 0.51 eV (25%), of which 94% have the right sign. The three thresholds meet the marks that were set beforehand, but those differences miss theirs, of 20%, so a comparison between elemental solids is rough."], "members": [{"member": "10 in the cell, or 8.5 per nm²: Si from atom 68, with 4 bonds to Cl and Si", "note": "SiCl₃ leaves. Its own record lists doubts.", "r²SCAN": 5.33}, {"member": "12 in the cell, or 10.2 per nm²: Si from atom 68, with 4 bonds to Cl and Si", "note": "SiCl₃ leaves. Its own record lists doubts.", "r²SCAN": 4.23}, {"member": "16 in the cell, or 13.5 per nm²: Si from atom 71, with 4 bonds to Cl and Si", "note": "The search was stopped unfinished, for want of computing time. A kick of 12.42 eV took the Si off, as SiCl₃. The threshold may be much lower."}]}, {"quantity": "the frozen removal energy, in eV", "methods_and_checks": ["In VASP, on few k-points. The energy to take the kicked atoms far away with every atom frozen, theirs and the slab's, as single points on the r²SCAN structure. The slab and the free atoms are each neutral, and each the lowest that a few starting spins led to. The other methods start from r²SCAN's electronic states, and only rVV10 has long-range dispersion. Nothing relaxes, so it's more than a desorption energy. It can't be measured."], "members": [{"member": "10 in the cell, or 8.5 per nm²: Si from atom 68, with 4 bonds to Cl and Si", "note": "Its own record lists doubts.", "r²SCAN": 12.57, "r²SCAN+rVV10": 12.7, "PBEsol": 12.65, "RPBE": 11.45, "HSE06": 12.86}, {"member": "12 in the cell, or 10.2 per nm²: Si from atom 68, with 4 bonds to Cl and Si", "note": "Its own record lists doubts.", "r²SCAN": 12.82, "r²SCAN+rVV10": 12.95, "PBEsol": 12.89, "RPBE": 11.66, "HSE06": 13.1}, {"member": "16 in the cell, or 13.5 per nm²: Si from atom 71, with 4 bonds to Cl and Si", "r²SCAN": 12.55, "r²SCAN+rVV10": 12.68, "PBEsol": 12.62, "RPBE": 11.39, "HSE06": 12.84}], "agreement": {"margin": 0.1, "all methods": {"on_each_member's_sign": {"agree": 3, "disagree": 0}, "on_each_pair's_order": {"agree": 2, "disagree": 0, "too_close_to_tell": 1}}, "r²SCAN+rVV10 against r²SCAN": {"on_each_member's_sign": {"agree": 3, "disagree": 0}, "on_each_pair's_order": {"agree": 2, "disagree": 0, "too_close_to_tell": 1}, "mean_difference": 0.13, "mean_absolute_difference_as_percent_of_the_mean_size": 1.0, "mean_absolute_difference_in_changes_between_members_as_percent_of_their_mean_size": 0.0}, "PBEsol against r²SCAN": {"on_each_member's_sign": {"agree": 3, "disagree": 0}, "on_each_pair's_order": {"agree": 2, "disagree": 0, "too_close_to_tell": 1}, "mean_difference": 0.0733, "mean_absolute_difference_as_percent_of_the_mean_size": 0.6, "mean_absolute_difference_in_changes_between_members_as_percent_of_their_mean_size": 3.7}, "RPBE against r²SCAN": {"on_each_member's_sign": {"agree": 3, "disagree": 0}, "on_each_pair's_order": {"agree": 2, "disagree": 0, "too_close_to_tell": 1}, "mean_difference": -1.15, "mean_absolute_difference_as_percent_of_the_mean_size": 9.1, "mean_absolute_difference_in_changes_between_members_as_percent_of_their_mean_size": 14.8}, "HSE06 against r²SCAN": {"on_each_member's_sign": {"agree": 3, "disagree": 0}, "on_each_pair's_order": {"agree": 2, "disagree": 0, "too_close_to_tell": 1}, "mean_difference": 0.287, "mean_absolute_difference_as_percent_of_the_mean_size": 2.3, "mean_absolute_difference_in_changes_between_members_as_percent_of_their_mean_size": 3.7}}}]}